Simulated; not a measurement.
{"formula": "KHS2O7", "space_group": "P2_1/c", "property": "refractive index and optical absorption", "method": {"name": "r²SCAN by independent particles, moved to HSE06's gap, without excitons, local fields, phonons or spin–orbit coupling", "program": "dft", "known_error": "In our tests on 54 crystals with direct gaps over 1.2 eV, it missed the refractive index measured below the gap by 3% on average, while Abbe numbers were about a quarter too high, and absorption near the edge was often only half the measured."}, "notes": ["The onsets share the error of HSE06's gap. In our tests on 19 crystals other than halides to which it gave over 6 eV, HSE06 missed the measured gap, mostly an edge of absorption, by 0.65 eV on average, and was usually too narrow.", "The remaining notes are on the crystal's structure and ground state.", "The gap in r²SCAN is typically 20 to 30% too narrow, by our tests."], "values": {"refractive_index_at_long_wavelengths": 1.54, "electronic_permittivity": 2.37, "refractive_index_at_589_nm": 1.55, "refractive_index_at_589_nm_by_polarisation": {"along b": 1.54, "at 31° from c": 1.54, "at 49° from a": 1.57}, "birefringence_at_long_wavelengths": 0.034, "birefringence_at_589_nm": 0.035, "abbe_number": 80, "onset_of_direct_absorption_at_1_per_μm_eV": 8.57, "onset_above_band_gap_eV": 1.0, "onset_of_direct_absorption_at_10_per_μm_eV": 9.15, "direct_absorption_at_589_nm_per_μm": 0, "efficiency_of_an_ideal_solar_cell_0.5_μm_thick_by_direct_absorption_percent": 0.0}, "structure": {"cell": {"a": 7.229, "b": 10.523, "c": 8.332, "beta": 107.99}, "sites": [["K", "4e", 0.158, 0.2041, 0.0375], ["H", "4e", 0.3971, 0.554, 0.2144], ["S", "4e", 0.1716, 0.5571, 0.8868], ["S", "4e", 0.4076, 0.5986, 0.6696], ["O", "4e", 0.0083, 0.6286, 0.7845], ["O", "4e", 0.1789, 0.0753, 0.3466], ["O", "4e", 0.2286, 0.5989, 0.5349], ["O", "4e", 0.2211, 0.5871, 0.0652], ["O", "4e", 0.3685, 0.6226, 0.8453], ["O", "4e", 0.4415, 0.1868, 0.8276], ["O", "4e", 0.4831, 0.0394, 0.1834]], "relaxed_in": "r²SCAN", "starting_structure": "a calculated one from the Materials Project"}, "ground_state": {"method": "r²SCAN", "program": "dft", "energy_above_hull_meV_per_atom": 0, "magnetic_order": "none"}, "notes_on_the_results": {"notes": ["Every transition is moved up by 1.25 eV, which makes the least direct gap 7.60 eV, as in HSE06. The band gap in HSE06 is 7.58 eV, and without phonons nothing is absorbed between the two.", "The transition across r²SCAN's least direct gap, at Γ, is forbidden or nearly so: its Kane energy 2|p|²/m is under 0.01 eV. The first transition at that point whose mean Kane energy is 1 eV or more lies 1.67 eV higher.", "Direct absorption that is under 1 per μm, but can still matter in a thick piece, begins at the least direct gap of 7.60 eV.", "Some polarisation reaches 1 per μm at 8.54 eV, and at 8.64 eV all of them do, a spread of 0.10 eV. The first polarisation lies perpendicular to the bc plane and the last at 10° from c, 80° apart.", "Up to 15 eV, the mean ε₂, smoothed, has a peak of 3.4 at 11.1 eV."]}, "run_times": {"this_property": ["HSE06 single point with band energies (44 atoms, 12 k-points, bands at 7 k-points): 64 s on 16 vCPUs (AMD EPYC).", "r²SCAN single point with independent-particle optics, 2 runs (44 atoms, 36 k-points): 22 s (1 k-point for the optics, 89 empty bands) and 5.5 min (139 empty bands) on 16 vCPUs (AMD EPYC).", "Together these used 1.9 vCPU-hours."]}}